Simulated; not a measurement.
{"formula": "La2CuSnO6", "space_group": "P2_1/m", "property": "lattice thermal conductivity", "of": {"temperature_K": 600}, "method": {"name": "the phonons' Boltzmann equation with three-phonon, four-phonon and isotope scattering but none by spins, and wave-like tunnelling between branches, on forces from r²SCAN", "program": "The DFT code, phono3py 4.13 and FourPhonon 1.3, with our own scripts for the force constants", "known_error": "In our test of r²SCAN near 300 K on 7 crystals with such strongly damped phonons, it was typically a factor of 1.4 from the measured value, and mostly too low. None of those was a metal or a magnet, or held hydrogen."}, "notes": ["The crystal is taken as perfectly ordered, and any mixing of its elements on one kind of site, as in a solid solution, would usually lower the conductivity, and greatly if their masses differ widely.", "The conductivity is a mean over directions, for the perfect lattice as it is at 0 K, whether or not that survives to this temperature.", "The force constants were fitted to the forces in 70 randomly displaced supercells, with Born charges found by perturbation theory with PBEsol+U, on the crystal as relaxed in that, with a U of 7 eV on Cu.", "The forces are those of the antiferromagnetic state that was calculated, at 0 K. Heat that the spins carry is left out, and so is their scattering of phonons. That scattering would lower the lattice's part, above all where the spins are disordered. In our test at 300 K, MnF₂, MnO and MnTe, and NiO and Fe₂O₃ with a U, came out at 0.7 to 1.4 times their measured conductivities, but Cr₂O₃ at 3.4 times.", "The strongest bonds set the cubic forces' share, which says little of a loosely held atom.", "The carriers' medians are weighted by the heat that each mode carries, and that of the free path needn't be the product of the other two. These medians follow whichever modes still carry the heat, so more scattering can raise them.", "Branches are counted from the lowest at each wavevector.", "The phonons' mesh has 125 wavevectors, and a listed mode's share of the heat is that of all its equivalent wavevectors together. The modes nearest Γ also stand for the longer waves that the mesh misses, so their shares, and those of the lowest frequencies, depend on the mesh.", "Tunnelling between branches is in the conductivity, and is left out of the shares of the heat and of the medians.", "An element's sites are numbered in the order in which the structure lists them.", "The heat capacity and the diffusivity too are the vibrations' alone.", "Wavevectors q are in the reciprocal axes of the conventional cell.", "The values leave out spin–orbit coupling.", "The remaining notes are on the crystal's structure and ground state.", "r²SCAN can choose the wrong magnetic order, or give one to a crystal that really has none."], "caution": "Some of these results are doubtful; see the notes after them.", "values": {"conductivity_W_per_m_K": 1.8, "conductivity_by_axis_W_per_m_K": {"a": 1.9, "b": 2.1, "c": 1.3}, "isotopically_pure_conductivity_W_per_m_K": 1.8, "conductivity_in_100_nm_grains_W_per_m_K": 1.6, "conductivity_by_axis_within_one_100_nm_grain_W_per_m_K": {"a": 1.7, "b": 1.9, "c": 1.1}, "frequency_below_which_heat_is_carried_in_100_nm_grains_cm-1": {"50%": 52, "90%": 384}, "percent_of_heat_by_the_lowest_three_branches_in_100_nm_grains": 61, "lattice_thermal_diffusivity_mm2_per_s": 0.59, "isochoric_heat_capacity_MJ_per_m3_K": 3.01, "heat_carriers": {"median_free_path_nm": 15, "median_speed_km_per_s": 2.6, "median_lifetime_ps": 5.1, "percent_of_heat_capacity_that_carries_half_the_heat": 0.32}, "frequency_below_which_heat_is_carried_cm-1": {"50%": 47, "90%": 301}, "percent_of_heat_by_frequency_cm-1": {"0 to 50": 52, "50 to 100": 25, "100 to 150": 5, "150 to 200": 3, "200 to 250": 3, "250 to 300": 1, "300 to 350": 1, "350 to 400": 1, "400 to 450": 2, "450 to 500": 2, "over 500": 4}, "percent_of_heat_by_branch": {"1": 23, "2": 31, "3": 14, "4": 3, "5": 1, "6": 1, "7 to 120": 27}, "modes_that_carry_the_most_heat": [{"branch": 2, "at": "q = (1/5, 0, 0)", "equivalent_wavevectors": 2, "frequency_cm-1": 27, "speed_km_per_s": 3.0, "lifetime_ps": 23, "percent_of_heat": 5.2}, {"branch": 2, "at": "q = (0, 1/5, 0)", "equivalent_wavevectors": 2, "frequency_cm-1": 28, "speed_km_per_s": 3.1, "lifetime_ps": 20, "percent_of_heat": 4.5}, {"branch": 3, "at": "q = (0, 0, 1/5)", "equivalent_wavevectors": 2, "frequency_cm-1": 40, "speed_km_per_s": 4.9, "lifetime_ps": 8.4, "percent_of_heat": 4.2}, {"branch": 2, "at": "q = (0, 0, 1/5)", "equivalent_wavevectors": 2, "frequency_cm-1": 23, "speed_km_per_s": 2.9, "lifetime_ps": 21, "percent_of_heat": 3.8}, {"branch": 3, "at": "q = (1/5, 0, 0)", "equivalent_wavevectors": 2, "frequency_cm-1": 51, "speed_km_per_s": 5.5, "lifetime_ps": 5.1, "percent_of_heat": 3.7}, {"branch": 3, "at": "q = (0, 1/5, 0)", "equivalent_wavevectors": 2, "frequency_cm-1": 52, "speed_km_per_s": 5.6, "lifetime_ps": 4.8, "percent_of_heat": 3.6}, {"branch": 1, "at": "q = (0, 1/5, 0)", "equivalent_wavevectors": 2, "frequency_cm-1": 26, "speed_km_per_s": 3.0, "lifetime_ps": 16, "percent_of_heat": 3.4}, {"branch": 1, "at": "q = (0, 1/5, 1/5)", "equivalent_wavevectors": 4, "frequency_cm-1": 33, "speed_km_per_s": 2.7, "lifetime_ps": 10, "percent_of_heat": 2.9}], "heat_capacity_weighted_anharmonic_linewidth_percent_of_frequency": 6.1, "cubic_forces_at_classical_thermal_displacements_percent_of_harmonic": 23, "four_phonon_percent_of_heat_carrying_phonons_scattering": 11, "tunnelling_percent_of_conductivity": 43}, "structure": {"cell": {"a": 7.792, "b": 7.794, "c": 8.599, "beta": 91.35}, "sites": [["La", "2e", 0.21, 0.25, 0.2434], ["La", "2e", 0.229, 0.25, 0.8041], ["La", "2e", 0.7184, 0.25, 0.7885], ["La", "2e", 0.7205, 0.25, 0.2268], ["Cu", "2a", 0, 0, 0], ["Cu", "2b", 0.5, 0, 0], ["Sn", "2c", 0, 0, 0.5], ["Sn", "2d", 0.5, 0, 0.5], ["O", "2e", 0.0753, 0.25, 0.5423], ["O", "2e", 0.4766, 0.25, 0.4164], ["O", "2e", 0.5288, 0.25, 0.0101], ["O", "2e", 0.9663, 0.25, 0.9731], ["O", "4f", 0.0509, 0.5524, 0.7285], ["O", "4f", 0.2485, 0.543, 0.4255], ["O", "4f", 0.2503, 0.0329, 0.0377], ["O", "4f", 0.4415, 0.0517, 0.725]], "relaxed_in": "r²SCAN", "starting_structure": "a calculated one from the Materials Project"}, "ground_state": {"method": "r²SCAN", "program": "dft", "energy_above_hull_meV_per_atom": 19, "magnetic_order": "antiferromagnetic"}, "notes_on_the_results": {"notes": ["The conductivity would be 8% higher without four-phonon scattering, and unchanged in the relaxation-time approximation.", "Our own correction for the longest sound waves, which phono3py's mesh samples poorly, gives 12% of the conductivity.", "The grains' walls are taken to scatter every phonon. The conductivity in grains includes 0.76 W/(m K) of tunnelling, which was calculated again with the walls' scattering added to the modes' widths. The values by axis within one grain include tunnelling.", "Tunnelling isn't calculated again for the mean values without four-phonon scattering and with one isotope of each element, but is held at 0.75 W/(m K).", "By the fitted force constants, the lowest optical mode at Γ is 57 cm⁻¹, with 76% of its kinetic energy on La (28% on La3 and 25% on La4) and 10% on O; and the lowest mode of the waves that double the cell, at q = (0, 0, 1/2), is 38 cm⁻¹, moving the atoms mostly along a, with 59% of its kinetic energy on La (28% on La4 and 21% on La1), 27% on Sn (16% on Sn2 and 12% on Sn1) and 14% on O. Under 40 cm⁻¹ the fit can be off by tens of cm⁻¹, and can hide a weak instability. A mode can be low because its atoms are heavy, so these shares needn't show which atom is held most loosely.", "At 600 K its phonons are strongly damped. Heat then also shifts their frequencies, which is left out, and can change the value by a third or more.", "A separate calculation of its harmonic spectrum, by frozen waves, found no imaginary mode at its own wavevectors.", "The remaining notes are on the crystal's structure and ground state.", "Without a U, the gap in r²SCAN of a compound with moments on an open d shell can be several times too narrow."]}, "run_times": {"this_property": ["Drawing of randomly displaced supercells: 6 s on 4 vCPUs (AMD EPYC).", "r²SCAN single point, 74 runs (spin-polarised): from 34 s (120 atoms, 4 k-points) to 3.9 min (200 atoms, 2×2×2 k-mesh) on 16 vCPUs, summing to 2.1 h.", "PBEsol+U single point, 3 runs (40 atoms, spin-polarised): from 19 s (3×3×3 k-mesh) to 89 s (90 k-points) on 16 vCPUs (AMD EPYC), summing to 2.2 min.", "PBEsol+U search for the lowest filling of the orbitals (40 atoms, 6 k-points, spin-polarised, light settings): 39 s on 4 vCPUs (AMD EPYC).", "PBEsol+U relaxation (40 atoms, 3×3×3 k-mesh, spin-polarised, 6 steps): 31 s on 16 vCPUs (AMD EPYC).", "PBEsol+U single point with band energies, 2 runs (40 atoms, 90 k-points, spin-polarised): 59 s (bands at 42 k-points) and 1.7 min (bands at 108 k-points) on 16 vCPUs (AMD EPYC).", "PBEsol+U DFPT permittivity and Born charges with their ground state (40 atoms, 36 k-points, further k-points of its own for the field's response, spin-polarised): 3.5 min on 16 vCPUs (AMD EPYC).", "phono3py and FourPhonon, phonon Boltzmann transport with three-phonon scattering and randomly sampled four-phonon processes, after a fit of force constants to given forces (40 atoms, 125 three-phonon q-points): 19 min on 16 vCPUs (Intel Xeon).", "Together these used 41 vCPU-hours."]}}